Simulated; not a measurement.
{"formula": "Mn(OH)F", "space_group": "R3m", "property": "magnetic ground state among collinear orders", "method": {"name": "r²SCAN+U+rVV10 (U = 1.7 eV on Mn)", "program": "dft", "known_error": "On oxides and halides with a U in our tests, it told rightly whether a magnet has a net moment or is an antiferromagnet in 158 of 184, missed measured ordered moments by 0.3 μB on average, and gave an order to 10 of 11 that really have none. Its competing phases and elements may have used any of our builds. Put on one zero, their energies agreed within 0.13 meV per atom in nine of ten, but about one magnetic run in fifty ended in another state."}, "notes": ["The moments are spins alone, and a site's is that within a sphere whose radius is about 0.4 of its atom's shortest bond.", "In our tests on oxides of divalent Mn or Ni, the gap in r²SCAN with a U was mostly too narrow, by up to 1.8 eV.", "The nearest spins form triangles, whose three spins can't all be opposed. So a non-collinear order, which this search leaves out, may be lower."], "caution": "Some of these results are doubtful; see the notes after them.", "values": {"magnetic_order": "antiferromagnetic", "kind_of_order_is_decided_in_this_method": true, "net_moment_μB_per_formula_unit": 0.0, "site_moments_μB": {"Mn": [4.22, -4.22]}, "list_of_orders": [{"order": "the ground state's order (spins opposed in 2/3 of the Mn–Mn pairs at 3.30 Å, 2/3 at 5.14 Å and 1/3 at 5.71 Å)", "energy_meV_per_magnetic_atom": -7.8}, {"order": "spins opposed in 2/3 of the Mn–Mn pairs at 3.30 Å, half at 5.14 Å and 1/3 at 5.71 Å", "energy_meV_per_magnetic_atom": -7.7}, {"order": "spins opposed in 2/3 of the Mn–Mn pairs at 3.30 Å, 1/3 at 5.14 Å and 1/3 at 5.71 Å", "energy_meV_per_magnetic_atom": -7.5}, {"order": "spins opposed in 2/3 of the Mn–Mn pairs at 3.30 Å, 2/3 at 5.14 Å and 2/3 at 5.71 Å", "energy_meV_per_magnetic_atom": -7.4}, {"order": "parallel spins", "energy_meV_per_magnetic_atom": 0}]}, "structure": {"cell": {"a": 3.293, "c": 14.315}, "sites": [["Mn", "3a", 0, 0, 0], ["O", "3a", 0, 0, 0.3977], ["H", "3a", 0, 0, 0.4659], ["F", "3a", 0, 0, 0.5851]], "relaxed_in": "r²SCAN+U+rVV10 (U = 1.7 eV on Mn)", "starting_structure": "a calculated one from the Alexandria database"}, "ground_state": {"method": "r²SCAN+U+rVV10", "program": "dft", "energy_above_hull_meV_per_atom": 25}, "notes_on_the_results": {"notes": ["By their coarse meshes of k-points, the list's energies can be several meV off.", "The crystal's relaxation began in space group Cm with 4 atoms in the primitive cell, and ended within 0.03 Å of the higher symmetry of space group R3m.", "The crystal lies 25 meV per atom above another structure of this formula, one from our own calculations in space group Pmn2_1.", "Spins are opposed in 2/3 of the Mn–Mn pairs at 3.29 Å.", "This is the lowest state found from nine collinear starts. The list's distances and energies, per Mn, are from rougher runs with fewer k-points, on the structure relaxed from parallel spins. With the two compared states relaxed and with the full k-points, this state lies 8.7 meV per Mn below parallel spins. The list leaves out further states, from −7.1 up.", "In its magnetic order, a distortion shifts atoms by up to 0.01 Å, which is averaged out in the structure that is given."]}}